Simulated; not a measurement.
{"material": "amorphous SiO₂/largely crystalline HfO₂ with an oxide layer of 50% Al and 50% Po", "family": "dipole layers between amorphous silica and largely crystalline hafnia", "design": {"dopant": "Al", "codopant": "Po", "share": 50}, "added_cations_1e14_per_cm2": {"Al": 3.63, "Po": 3.63}, "method": "Learned potentials made this structure. NEP89 quenched the two films, and PET-MAD relaxed them, and then, with every mass set to 25 u, melted the middle of the stack at 5000 K, held it at 3200 K for 4.5 ps, cooled it to 1400 K in 9 ps and then to 100 K, and relaxed it. r²SCAN at 500 eV (PAW, Γ point, dipole correction) then relaxed it for up to 12 steps, towards 0.12 eV/Å. Atoms tagged 0 stayed where the potentials put them, and those tagged 2 moved as one body. The undoped stacks' and crystalline oxides' values were calculated beforehand in the DFT code, with the same PAW files. A threshold shift is the vacuum step of a blank, which is the same stack with a layer of HfO₂, less this stack's.", "check_against_measurements": "This method missed its check: for six elements, differences between mean shifts were 0.32 V off, where 0.25 was allowed and predicting no change gives 0.44. That supports a large change's direction, and not its size. The other quantities are unchecked. Measured with Al alone, in other stacks: +40 mV for each 10¹⁴/cm² (Suarez-Segovia et al., IEEE Electron Device Letters), and +0.12 V for 0.56 nm of its oxide (Zheng et al., IEEE Transactions on Electron Devices, 2022). No measured shift was compared for Po.", "limits": "There is no silicon channel, gate metal or fixed charge, and the layer was put at the interface by hand. The potentials have no explicit long-range electrostatics. PET-MAD's energies favour large dipoles more than r²SCAN's do, so it probably exaggerates differences between layers. The slab's free faces can set its gap. The melt's height is fixed by an assumed volume for each oxide, which the added thickness mostly repeats.", "note": "This is one small glass. Its step scatters from glass to glass by 0.6 to 1.2 V, depending on the layer, so only the mean of many is a prediction. A state's shares are as the DFT code divides it among the atoms, and another division would give other shares.", "zero_of_the_shifts": "The blank only adds HfO₂ to HfO₂, which should shift nothing, yet its vacuum step lies 0.26 ± 0.05 V from that of the stack with no layer, for an unknown cause. So the zero of these shifts is unsure by about that much, and those from the blank were mostly more negative than the measured ones.", "threshold_shift_of_all_cells_V": {"mean": -0.625, "standard_error": 0.078, "cells": 123, "mean_from_the_stack_with_no_layer": -0.358}, "r2SCAN": {"vacuum_step_hafnia_less_silica_eV": -1.17, "slab_gap_eV": 2.986, "highest_filled_state_shares": {"O": 0.94, "Si": 0.0, "Hf": 0.06, "Po": 0.0, "Al": 0.0}, "lowest_empty_state_shares": {"O": 0.44, "Si": 0.04, "Hf": 0.0, "Po": 0.51, "Al": 0.0}, "threshold_shift_V": -0.126, "largest_force_left_eV_per_angstrom": 0.116, "dopants": {"Al": {"effective_coordination_number": 4.39, "oxygen_bond_angstrom": 1.812, "share_of_its_oxygens_on_Si": 0.07, "share_of_its_oxygens_on_Hf": 0.86}, "Po": {"effective_coordination_number": 3.9, "oxygen_bond_angstrom": 2.1, "share_of_its_oxygens_on_Si": 0.59, "share_of_its_oxygens_on_Hf": 0.53}}, "Si_O_Si_bridges": 40, "oxygens_on_one_Si": 16, "O_O_bonds": 0}, "structure_from_the_learned_potentials": {"cell_angstrom": [10.5, 10.5, 29.0], "elements": "O O Si O O O O Si O O O Si O O O Si O Si Si O O O O O O O Si O Si Si O O O Si O O Si O Si O Si O O O O Si O O Si O Si O O O O Si O O Si O O Si Si O O Si Si O Si Si O O O O Hf O O O O O O O O O Hf Hf O Hf Hf O O Hf O Hf O O O Hf O Hf Hf O O O O O O Hf Hf O O O Hf Hf O O Hf O Hf O O Hf O O O Hf O O O O Hf Hf O Hf O O O Hf O O O O Hf Hf Po O O O O O O Po Al Al O O Po Al Al O O O O O O Po", "tags": "1000100110000110010010110010011010101111100110011111001110000100111100112212111222122212111221121121212122212211121212112222122111122211211121211111111111111111111111", "positions_angstrom": [[6.435, 9.025, 9.917], [10.329, 9.98, 5.465], [3.38, 1.358, 6.168], [6.757, 5.049, 8.362], [0.794, 9.372, 9.944], [6.169, 8.656, 5.665], [4.841, 9.188, 7.847], [5.057, 0.868, 14.364], [7.779, 3.668, 15.684], [3.032, 5.545, 5.24], [8.821, 7.913, 5.541], [7.364, 7.682, 6.208], [7.902, 3.769, 6.393], [2.425, 8.489, 16.126], [3.398, 1.842, 10.456], [0.332, 0.782, 6.283], [10.494, 8.426, 7.573], [4.309, 2.051, 9.128], [10.331, 9.633, 8.662], [9.469, 2.91, 8.389], [5.755, 4.466, 14.576], [4.723, 3.605, 8.989], [10.387, 8.848, 16.965], [5.477, 0.897, 9.278], [10.488, 4.592, 6.685], [1.016, 7.548, 5.274], [10.169, 3.542, 9.708], [3.54, 8.05, 5.902], [9.413, 3.357, 6.828], [1.168, 9.524, 16.142], [2.816, 3.5, 15.769], [0.295, 0.471, 7.887], [0.362, 4.305, 12.58], [10.304, 8.426, 5.943], [5.596, 9.856, 14.225], [1.853, 0.997, 5.848], [0.72, 5.832, 12.954], [10.156, 6.877, 12.269], [3.146, 1.407, 11.986], [3.323, 5.9, 14.928], [0.608, 2.727, 12.315], [9.912, 2.078, 5.961], [6.963, 6.157, 5.905], [4.898, 5.817, 10.501], [0.794, 4.614, 9.162], [3.625, 4.202, 6.006], [1.872, 6.428, 7.405], [0.608, 5.874, 14.563], [7.794, 8.463, 9.257], [3.883, 9.498, 10.216], [5.705, 4.719, 9.655], [0.348, 2.457, 10.714], [3.558, 1.579, 7.775], [3.666, 2.724, 5.316], [6.539, 3.831, 10.754], [5.182, 9.803, 9.289], [4.464, 1.285, 12.874], [4.324, 0.111, 5.701], [2.386, 6.914, 5.922], [5.187, 4.408, 6.374], [7.48, 7.823, 7.808], [8.578, 7.156, 11.859], [4.714, 9.126, 6.246], [2.556, 3.998, 7.23], [8.534, 7.444, 10.256], [7.798, 4.301, 11.622], [6.914, 3.318, 14.35], [2.198, 6.299, 12.392], [6.7, 4.818, 6.751], [1.29, 4.928, 7.641], [7.699, 5.828, 12.12], [8.795, 9.743, 9.105], [6.416, 5.748, 23.696], [1.166, 8.502, 21.935], [6.528, 8.149, 14.238], [1.158, 5.774, 21.744], [7.857, 6.818, 17.477], [1.321, 9.19, 18.839], [3.166, 9.849, 20.208], [4.67, 8.504, 21.923], [4.668, 0.529, 21.738], [6.416, 0.498, 23.691], [4.675, 2.502, 18.181], [2.914, 5.749, 23.69], [9.919, 9.622, 22.233], [8.164, 1.785, 23.328], [6.495, 1.824, 19.745], [8.165, 7.034, 23.325], [1.216, 5.675, 19.602], [8.977, 1.945, 18.663], [4.271, 7.768, 18.436], [4.666, 1.787, 23.322], [4.665, 3.252, 21.933], [4.667, 0.798, 19.471], [10.042, 10.159, 20.076], [9.916, 8.187, 23.76], [4.968, 5.369, 17.632], [8.1, 0.531, 19.66], [6.414, 8.189, 23.747], [4.538, 5.952, 19.619], [4.666, 7.039, 23.317], [9.923, 7.123, 19.307], [6.414, 2.939, 23.757], [1.567, 0.473, 16.63], [1.162, 3.25, 21.932], [9.913, 5.745, 23.696], [8.172, 8.499, 21.935], [9.314, 3.046, 17.09], [9.911, 4.369, 22.225], [9.912, 2.937, 23.753], [6.341, 9.78, 20.103], [9.912, 4.676, 20.05], [8.255, 5.849, 19.427], [2.912, 4.37, 22.225], [2.549, 1.387, 19.054], [2.919, 8.188, 23.746], [3.692, 7.014, 16.484], [9.919, 0.496, 23.704], [2.876, 1.959, 16.969], [0.833, 3.112, 17.218], [2.913, 2.938, 23.752], [2.919, 9.621, 22.222], [8.171, 0.523, 21.747], [4.667, 5.774, 21.74], [6.109, 4.547, 20.113], [1.164, 1.785, 23.324], [2.92, 0.497, 23.689], [0.444, 9.616, 14.628], [9.288, 1.378, 15.927], [7.614, 6.365, 14.884], [6.357, 8.594, 18.287], [6.416, 4.37, 22.227], [8.162, 3.246, 21.933], [1.163, 7.036, 23.324], [5.135, 10.161, 17.953], [8.249, 9.377, 18.444], [8.163, 5.773, 21.744], [1.414, 4.78, 16.137], [5.634, 7.498, 16.139], [2.651, 7.036, 20.109], [1.161, 0.527, 21.744], [6.482, 7.014, 19.604], [6.422, 9.622, 22.222], [6.613, 5.357, 16.396], [2.287, 8.773, 11.155], [2.083, 5.978, 17.626], [7.919, 8.325, 12.73], [7.512, 4.249, 18.07], [4.054, 1.106, 15.566], [10.246, 1.77, 13.249], [2.247, 0.013, 12.131], [9.234, 0.239, 14.326], [2.844, 8.475, 19.192], [1.432, 0.231, 19.825], [6.417, 1.79, 14.473], [5.024, 7.207, 13.185], [9.286, 7.154, 15.873], [6.126, 3.304, 18.854], [10.035, 8.832, 18.729], [7.781, 3.409, 12.978], [8.102, 8.938, 15.401], [2.906, 4.584, 20.042], [9.891, 5.104, 16.823], [9.06, 4.256, 10.627], [2.196, 2.542, 12.622], [4.147, 5.47, 12.964]]}, "structure_after_r2SCAN": {"cell_angstrom": [10.5, 10.5, 29.0], "elements": "O O Si O O O O Si O O O Si O O O Si O Si Si O O O O O O O Si O Si Si O O O Si O O Si O Si O Si O O O O Si O O Si O Si O O O O Si O O Si O O Si Si O O Si Si O Si Si O O O O Hf O O O O O O O O O Hf Hf O Hf Hf O O Hf O Hf O O O Hf O Hf Hf O O O O O O Hf Hf O O O Hf Hf O O Hf O Hf O O Hf O O O Hf O O O O Hf Hf O Hf O O O Hf O O O O Hf Hf Po O O O O O O Po Al Al O O Po Al Al O O O O O O Po", "tags": "1000100110000110010010110010011010101111100110011111001110000100111100112212111222122212111221121121212122212211121212112222122111122211211121211111111111111111111111", "positions_angstrom": [[6.44, 9.007, 9.916], [10.329, 9.98, 5.465], [3.38, 1.358, 6.168], [6.757, 5.049, 8.362], [0.78, 9.408, 9.964], [6.169, 8.656, 5.665], [4.841, 9.188, 7.847], [5.307, 1.084, 14.19], [8.096, 3.939, 15.466], [3.032, 5.545, 5.24], [8.821, 7.913, 5.541], [7.364, 7.682, 6.208], [7.902, 3.769, 6.393], [2.746, 8.874, 15.712], [3.379, 1.85, 10.391], [0.332, 0.782, 6.283], [10.494, 8.426, 7.573], [4.327, 2.042, 9.107], [10.331, 9.633, 8.662], [9.469, 2.91, 8.389], [6.05, 4.73, 14.36], [4.723, 3.605, 8.989], [10.774, 9.098, 16.716], [5.466, 0.87, 9.299], [10.488, 4.592, 6.685], [1.016, 7.548, 5.274], [10.208, 3.554, 9.678], [3.54, 8.05, 5.902], [9.413, 3.357, 6.828], [1.444, 9.856, 15.813], [3.206, 3.81, 15.479], [0.295, 0.471, 7.887], [0.508, 4.532, 12.308], [10.304, 8.426, 5.943], [5.872, 10.09, 13.99], [1.853, 0.997, 5.848], [0.938, 6.021, 12.697], [10.382, 7.08, 12.033], [3.253, 1.596, 11.971], [3.491, 6.225, 14.714], [0.748, 2.932, 12.271], [9.912, 2.078, 5.961], [6.963, 6.157, 5.905], [4.89, 5.852, 10.449], [0.858, 4.596, 9.159], [3.625, 4.202, 6.006], [1.872, 6.428, 7.405], [0.841, 6.096, 14.3], [7.803, 8.515, 9.215], [3.852, 9.393, 10.208], [5.705, 4.736, 9.626], [0.335, 2.491, 10.734], [3.558, 1.579, 7.775], [3.666, 2.724, 5.316], [6.57, 3.961, 10.78], [5.159, 9.769, 9.309], [4.65, 1.543, 12.744], [4.324, 0.111, 5.701], [2.386, 6.914, 5.922], [5.187, 4.408, 6.374], [7.48, 7.823, 7.808], [8.78, 7.282, 11.691], [4.714, 9.126, 6.246], [2.556, 3.998, 7.23], [8.654, 7.472, 10.091], [7.91, 4.451, 11.516], [7.166, 3.539, 14.204], [2.421, 6.464, 12.135], [6.7, 4.818, 6.751], [1.29, 4.928, 7.641], [7.864, 5.983, 12.02], [8.778, 9.806, 9.05], [6.885, 6.172, 23.427], [1.635, 8.926, 21.666], [6.796, 8.371, 13.979], [1.626, 6.199, 21.475], [8.19, 7.214, 17.244], [1.783, 9.574, 18.54], [3.622, 10.265, 19.929], [5.138, 8.928, 21.655], [5.137, 0.953, 21.47], [6.885, 0.922, 23.422], [5.047, 2.871, 17.908], [3.382, 6.174, 23.421], [10.387, 10.046, 21.964], [8.633, 2.209, 23.059], [6.945, 2.251, 19.375], [8.634, 7.458, 23.057], [1.666, 6.089, 19.356], [9.549, 2.435, 18.549], [4.701, 8.145, 18.082], [5.135, 2.211, 23.053], [5.133, 3.677, 21.664], [5.105, 1.216, 19.177], [10.517, 10.555, 19.81], [10.384, 8.611, 23.491], [5.431, 5.619, 17.492], [8.579, 1.005, 19.408], [6.882, 8.614, 23.478], [4.997, 6.378, 19.373], [5.134, 7.463, 23.048], [10.325, 7.528, 19.06], [6.882, 3.363, 23.488], [1.795, 0.82, 16.292], [1.63, 3.674, 21.664], [10.382, 6.169, 23.427], [8.64, 8.923, 21.666], [9.66, 3.4, 16.872], [10.38, 4.793, 21.957], [10.381, 3.361, 23.484], [6.816, 10.218, 19.843], [10.369, 5.092, 19.778], [8.679, 6.206, 19.184], [3.381, 4.794, 21.957], [2.916, 1.76, 18.746], [3.388, 8.613, 23.478], [3.958, 7.404, 16.203], [10.388, 0.921, 23.436], [3.144, 2.269, 16.692], [1.174, 3.445, 16.857], [3.382, 3.362, 23.484], [3.388, 10.046, 21.953], [8.64, 0.947, 21.479], [5.136, 6.198, 21.471], [6.612, 4.969, 19.852], [1.633, 2.21, 23.056], [3.389, 0.922, 23.42], [0.582, 9.894, 14.376], [9.413, 1.576, 15.927], [8.022, 6.635, 14.622], [6.854, 9.04, 18.141], [6.884, 4.794, 21.958], [8.631, 3.67, 21.664], [1.631, 7.46, 23.055], [5.57, 10.527, 17.704], [8.723, 9.84, 18.194], [8.632, 6.197, 21.475], [1.812, 5.114, 15.841], [5.898, 7.549, 15.69], [3.123, 7.456, 19.819], [1.63, 0.951, 21.475], [6.908, 7.451, 19.408], [6.891, 10.046, 21.953], [6.953, 5.682, 16.127], [2.239, 8.972, 11.267], [2.468, 6.342, 17.333], [8.193, 8.528, 12.5], [7.951, 4.615, 17.807], [4.31, 1.273, 15.397], [10.48, 2.126, 13.395], [2.37, 0.225, 12.204], [9.346, 0.537, 14.269], [3.319, 8.894, 18.913], [1.857, 0.604, 19.567], [6.644, 2.024, 14.359], [5.247, 7.462, 12.886], [9.626, 7.438, 15.659], [6.471, 3.761, 18.549], [10.485, 9.218, 18.48], [8.028, 3.533, 12.832], [8.308, 9.236, 15.215], [3.356, 5.002, 19.777], [10.25, 5.513, 16.618], [9.101, 4.394, 10.465], [2.358, 2.819, 12.518], [4.382, 5.72, 12.747]]}, "run_times": ["melt and quench of 2 cells with the learned potential PET-MAD, 64 runs (166 atoms): 2,505 to 5,119 s each on 4 vCPUs (AMD EPYC, Intel Xeon).", "r²SCAN relaxation, 127 runs (166 atoms): 404 to 3,787 s each on 16 vCPUs (AMD EPYC, Intel Xeon).", "HSE06 single point, 4 runs (166 atoms): 652 to 1,815 s each on 16 vCPUs (AMD EPYC, Intel Xeon)."]}